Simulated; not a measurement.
{"formula": "V6SnAs", "space_group": "Pm-3", "property": "optical response and colour of a metal", "method": {"name": "r²SCAN", "program": "dft", "known_error": "In our tests on 21 metals, its reflectance near 633 nm missed the measured one by 4 percentage points in the median, but by 19 to 28 in copper, TiN and AuAl₂, and in an earlier test by 38 in VN."}, "notes": ["The spectrum is that of independent particles, without local fields or spin–orbit coupling. The free electrons' damping isn't calculated, but taken as 0.1 eV. The transitions between bands are smeared by 0.1 eV, and their lifetimes, which would smooth peaks and dips, are left out.", "A reflectance is a flat surface's at normal incidence, and the colour is that of its mirror reflection in daylight. They and ε are means over polarisations. The film is free-standing and has that mean ε, and the sunlight is AM1.5G. The sphere is far smaller than the wavelength, and a value for a range is a mean over photon energy.", "The lowest plasmon is taken as the first energy at which ε₁ rises through zero with an ε₂ under 2, or under 5 if that zero is sharp. The strongest peak of energy loss can lie far higher. Over 8 eV ε₁ often grazes zero, so the plasmon can be many eV wide, and another zero could have counted. Its energy hasn't been tested against measurement."], "structure": {"cell": {"a": 4.824}, "sites": [["V", "6f", 0.2618, 0, 0.5], ["Sn", "1a", 0, 0, 0], ["As", "1b", 0.5, 0.5, 0.5]], "relaxed_in": "r²SCAN", "starting_structure": "a calculated one from the Open Quantum Materials Database"}, "values": {"unscreened_plasma_energy_of_free_electrons_eV": 3.07, "lowest_plasmon_eV": 20.19, "interband_onset_eV": null, "reflectance_percent": {"450 nm": 58, "550 nm": 59, "633 nm": 63, "650 nm": 63}, "permittivity_at_633_nm": {"ε1": -3.5, "ε2": 33}, "interband_ε2": {"0.5 eV": 65, "0.75 eV": 51, "1 eV": 46, "1.25 eV": 45, "1.5 eV": 34, "2 eV": 31, "3 eV": 21, "5 eV": 8.7}, "plasmonic_quality_−ε1/ε2_at_633_nm": 0.11, "colour_CIELAB": {"L*": 82, "a*": 2, "b*": 2, "C*": 2}, "sunlight_absorbed_by_an_opaque_piece_percent": 38, "daylight_through_a_10_nm_film_percent": 16, "absorption_of_a_small_sphere_in_water_um2_per_um3": {"400 to 700 nm": 11, "700 to 1350 nm": 3.5}, "mean_interband_ε2_from_800_to_2500_nm": 47}, "ground_state": {"method": "r²SCAN", "program": "dft", "energy_above_hull_meV_per_atom": 38, "magnetic_order": "none"}, "notes_on_the_results": {"notes": ["The mean ε₁ first rises through zero at 0.53 eV, but with an ε₂ of 70 that is too damped to count as a plasmon. The lowest zero that is sharp, or has little loss, is the plasmon at 20.19 eV.", "Up to 8 eV, the mean ε₂ of the transitions between bands has a local peak of 9.1 at 7.0 eV. It is already over 1 at 0.3 eV, the lowest energy that is looked at, so no onset is given. A clear window, in which it stays under 1 just above the plasmon, is looked for only where the plasmon lies under 5 eV.", "The absorption of a small sphere of it in water has no strong, clear peak between 0.5 and 5 eV, but rises to 59 μm² per μm³ by 5 eV. The sphere's plasmon needs ε₁ near −3.5 and a small ε₂."]}, "run_times": {"this_property": ["r²SCAN single point with independent-particle optics (8 atoms, 9×9×9 k-mesh, 66 empty bands, k·p interpolation between the k-points): 5.7 min on 4 vCPUs (AMD EPYC)."]}}